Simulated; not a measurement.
{"formula": "Na3NbO4", "space_group": "C2/m", "property": "band gap", "method": {"name": "HSE06, without phonons or spin–orbit coupling, but for the values that name the coupling", "program": "dft"}, "notes": ["HSE06's band edges were sought on its k-mesh, at points where the ground state's bands lie at or near their edges, and where its own levels pointed to a narrower gap. So a place that symmetry doesn't fix is usually taken from those bands, and is only rough.", "Coordinates of k are in the reciprocal axes of the conventional cell."], "values": {"band_gap_eV": 5.62, "gap_type": "indirect", "valence_top_at": "zone-boundary point k = (0, 1, 0)", "conduction_bottom_at": "near k = (0.8, 0, −0.33)", "least_direct_gap_eV": 5.65, "least_direct_gap_at": "near k = (0.68, 0, −0.2)", "band_gap_with_spin_orbit_eV": 5.62}, "structure": {"cell": {"a": 11.077, "b": 12.959, "c": 5.717, "beta": 109.3}, "sites": [["Na", "2a", 0, 0, 0], ["Na", "2b", 0, 0.5, 0], ["Na", "4f", 0.25, 0.25, 0.5], ["Na", "4g", 0, 0.2408, 0], ["Na", "4h", 0, 0.124, 0.5], ["Na", "8j", 0.2456, 0.3734, 0.0203], ["Nb", "4h", 0, 0.3662, 0.5], ["Nb", "4i", 0.2388, 0, 0.47], ["O", "4i", 0.1546, 0, 0.7074], ["O", "4i", 0.3872, 0, 0.3016], ["O", "8j", 0.1042, 0.271, 0.7258], ["O", "8j", 0.1202, 0.3881, 0.3092], ["O", "8j", 0.1455, 0.1082, 0.2682]], "relaxed_in": "r²SCAN", "starting_structure": "a measured one from the Crystallography Open Database"}, "ground_state": {"method": "r²SCAN", "program": "dft", "energy_above_hull_meV_per_atom": 0, "band_gap_eV": 4.5, "magnetic_order": "none"}, "notes_on_the_results": {"notes": ["Spin–orbit coupling doesn't change the gap in r²SCAN on this structure, and so is taken not to change HSE06's."], "on_the_method": {"known_error": "In our tests on 35 oxides of early transition metals to which it gave over 4 eV, HSE06's gap was always wider than the measured one, mostly an edge of absorption, by 1.0 eV on average."}}, "run_times": {"this_property": ["HSE06 single point with band energies (32 atoms, 18 k-points, bands at 7 k-points): 63 s on 16 vCPUs (AMD EPYC).", "r²SCAN+SOC single point with band energies (32 atoms, 32 k-points, with a search for the band edges over many further k-points): 26 s on 16 vCPUs (AMD EPYC).", "Together these used 24 vCPU-minutes.", "Of these, the runs added for a study of the band edges with spin–orbit coupling (methods run: r²SCAN+SOC) used 6.9 vCPU-minutes.", "A calculation may also rest on runs that weren't added for it."]}}